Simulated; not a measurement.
{"formula": "Ba4Nb2O9", "space_group": "P6_3/m", "property": "point defect", "of": {"defect": "Cl on O's site", "site": ["O", "12i", 0.1101, 0.3553, 0.6088]}, "method": {"name": "r²SCAN supercell at one k-point, searched from several starting structures in PBEsol, relaxed in VASP, given its energies by single points in our DFT code, corrected for its size, and set against HSE06's band edges", "program": "VASP 6.6.1 for the supercells' structures, with our DFT code for their energies, our DFT code for the band edges and the permittivity, and pydefect 0.10.1 for the correction", "known_error": "Twenty donors' levels were 0.15 eV from measured ones on average, but the seven deeper than 0.1 eV were 0.4 off and the worst 1.4; formation energies were 0.5 eV off for Schottky and Frenkel pairs, nearly all in halides, and a like calculation of neutral oxygen vacancies was 0.8 eV off. All those tests but the oxygen vacancies' had VASP's energies for the supercells, and not our DFT code's. The cells weren't relaxed again in our DFT code, which would usually change the energies only slightly. A capture's relaxation and emission peak are more sensitive to that."}, "notes": ["Charges from +1 to −1 were calculated, in a supercell of 90 atoms whose images lie 10.5 Å apart. There, at one mean-value k-point, away from Γ, VASP relaxed nine defect structures with PBEsol, and then, with r²SCAN, the best at each charge that the defect held. A relaxation stops, often at its first step in the second functional, once it is predicted to gain under 4 meV more in the first or 8 meV in the second, and that gain is counted. One that runs out of steps may have up to 50 meV left. The size correction (after Kumagai and Oba) uses a static permittivity of 13 to 21 by axis. Of two sites it is on the one that is lowest at a charge of +1, by 0.46 eV in PBEsol. Its other charges were started only there, and on another site its levels may differ.", "Only the nearest neighbours are listed, so longer bonds may be left out. In such a compound of Nb, HSE06's gap may be too wide as well as too narrow, and the levels' depths err with it. The edges' error also passes into the formation energies of charged states, and of those with a shallow or localised carrier.", "The remaining notes are on the crystal's structure and ground state.", "In a wide-gap oxide of Ti, V, Nb, Ta, Mo or W, the gap in r²SCAN is typically 0 to 15% below the measured edge of absorption, by our tests."], "values": {"host_band_gap_eV": 5.16, "stable_charges": [1, 0, -1], "transition_levels": [{"charges": "+1/0", "above_valence_band_eV": 3.91, "below_conduction_band_eV": 1.25}, {"charges": "0/-1", "above_valence_band_eV": 4.28, "below_conduction_band_eV": 0.87}], "formation_energy_with_fermi_level_at_valence_band_top_eV": {"+1": -2.07, "0": 1.84, "-1": 6.12}, "formation_energy_with_fermi_level_in_mid_gap_eV": 0.51, "growth_for_these_energies": {"favours_the_defect": "most", "chemical_potentials_from_elements_at_0_K_eV": {"Cl": -4.1, "O": -4.67}, "in_equilibrium_with": ["solid Ba₆Nb₂O₁₁ (structure by analogy)", "solid BaNbO₃ from the Materials Project", "solid Ba₅Nb₂O₉Cl₂ (structure by analogy)"]}, "unpaired_electrons": {"+1": 0, "0": 1, "-1": 0}, "capture_of_a_carrier": {"charge_before": 0, "captures": "hole", "zero_phonon_line_eV": 3.91, "relaxation_energy_eV": 1.02, "mean_phonon_energy_meV": 65, "huang_rhys_factor": 15.6, "classical_barrier_to_nonradiative_capture_eV": 2.05, "emission_peak_if_radiative_eV": 2.89, "emission_width_at_300_K_eV": 0.66}}, "structure": {"cell": {"a": 6.089, "c": 16.547}, "sites": [["Ba", "2a", 0, 0, 0.25], ["Ba", "2b", 0, 0, 0], ["Ba", "4f", "1/3", "2/3", 0.1351], ["Nb", "4f", "1/3", "2/3", 0.6591], ["O", "6h", 0.4733, 0.0431, 0.25], ["O", "12i", 0.1101, 0.3553, 0.6088]], "relaxed_in": "r²SCAN", "starting_structure": "a calculated one from the Materials Project"}, "ground_state": {"method": "r²SCAN", "program": "our DFT code", "energy_above_hull_meV_per_atom": 0, "magnetic_order": "none"}, "notes_on_the_results": {"notes": ["Aligned by the mean electrostatic potential, HSE06's valence-band top lies 0.73 eV below r²SCAN's, and its conduction-band bottom 0.36 eV above r²SCAN's, whose gap is 4.07 eV with the supercell's settings. Unless it is said below, a deep level stays put while those edges move, so its depth changes by that edge's shift.", "The formation energies and levels are from single points in our DFT code with r²SCAN, at the same k-point, on the structures that VASP relaxed: the perfect cell's and the defect's at charges of +1, 0 and −1. The elements' energies are our DFT code's too, as the chemical potentials are. The structures, the spins, the orbitals that decide which states count and the relaxation that follows a capture are VASP's. So are r²SCAN's own gap and band edges above, and the energy by which the perfect crystal traps a carrier, which therefore compares only roughly with the energies here.", "At a charge of +1, it has 1 Nb at 2.63 Å, 4 Ba at 2.97 to 3.65 Å and 2 O at 2.97 to 3.04 Å, where O had 1 Nb at 1.89 Å, 2 Ba at 2.63 to 2.67 Å and 2 O at 2.93 Å, and lies 1.3 Å off the site. At a charge of 0, with one unpaired electron and 58% of the atoms' spin on one Nb, it has 1 Nb at 2.65 Å, 2 O at 2.97 to 3.07 Å and 4 Ba at 2.98 to 3.54 Å, where O had 1 Nb at 1.89 Å, 2 Ba at 2.63 to 2.67 Å and 2 O at 2.93 Å, and lies 1.4 Å off the site. At a charge of −1, it has 1 Nb at 2.66 Å, 2 O at 2.95 to 3.09 Å and 4 Ba at 2.98 to 3.54 Å, where O had 1 Nb at 1.89 Å, 2 Ba at 2.63 to 2.67 Å and 2 O at 2.93 Å, and lies 1.4 Å off the site.", "At a charge of 0 the defect can capture a hole from the valence-band top, which frees 3.91 eV. The atoms then move, by 3.7 amu^½ Å in mass-weighted distance, and give 1.02 eV to phonons, so the emission peaks at 2.89 eV. Of that relaxation, 0.27 eV is the correction for the cell's size, mostly for the ions' polarisation beyond it. The motion and its forces are only those within the cell. By the forces that set off that motion, the phonons' mean energy is 65 meV, and so the Huang–Rhys factor is 16. That makes the band 0.61 eV wide at half its height in the cold, and 0.66 eV at 300 K. The two states' parabolas cross 2.1 eV up, which is the classical barrier to capture without light. Any error in HSE06's gap passes into these energies. Stiff modes rule the phonons' mean energy, so the Huang–Rhys factor is a lower bound. The hole is taken from its band's edge, though by this method it first traps itself in this crystal, by 0.92 eV, which would lower the zero-phonon line by as much. In our tests in GaN, this method's emission peaks were 0.15 to 0.9 eV too low.", "Cl₂ and O₂ are taken as no richer than at 1000 K and 1 bar, and all else is at 0 K. With the Fermi level less than 2.07 eV above the valence-band top its energy is below zero, so it would form until it had pushed the Fermi level back."]}, "run_times": {"this_property": ["Our DFT code, r²SCAN single point, 5 runs: from 15 s (30 atoms, 32 k-points) to 3.8 min (90 atoms, 1 k-point, spin-polarised) on 4 vCPUs, summing to 9.4 min.", "Our DFT code, HSE06 single point with band energies (30 atoms, 18 k-points, bands at 1 k-point): 1.8 min on 16 vCPUs (AMD EPYC).", "Our DFT code, r²SCAN single point with band energies (30 atoms, 50 k-points, bands at 4 k-points): 17 s on 4 vCPUs (AMD EPYC).", "Our DFT code, r²SCAN DFPT Γ-point phonons, permittivity and Born charges with their ground state (30 atoms, 32 k-points, further k-points of its own for the field's response): 1.8 min on 16 vCPUs (AMD EPYC).", "pydefect, finite-size charge corrections, 10 runs: 2 to 4 s each on 4 vCPUs, summing to 30 s.", "Its runs, timed or not, include those on the perfect crystal, and any on an element, but not those behind its hull of competing phases."]}}